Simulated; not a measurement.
{"step": "CH3F* → CH3* + F*", "face": "CoSi₂(110)", "about": "Part of a network of reactions for the thermal atomic layer deposition of CoSi2 on itself. The slab was cut from the crystal at rev-vdW-DF2's lattice (a = 5.349 Å), and is 7.6 Å thick, with its lowest 60% of atoms held and Co and Si outermost. In rev-vdW-DF2 its surface energy is 16% above that of the lowest face that was tried, (111), at chemical potentials midway between those of the film's equilibria with its two neighbouring solids. In rev-vdW-DF2's tests of this slab with Cl, CO and an adatom, a finer k-mesh than the energies' moved an energy of adsorption by up to 0.03 eV (1.8%), a wider cell (where the site was the same) by 0.02 eV (1.3%), and more held layers by 0.03 eV (1.8%), where the percentages are of those energies' mean size.", "method": "Plane-wave PAW DFT in our DFT code. rev-vdW-DF2 made the structures and vibrations, from starts that learned potentials proposed, and r²SCAN+rVV10, optB88-vdW and RPBE are single points on those structures. optB88-vdW is close kin to rev-vdW-DF2, so their agreement shows little, and RPBE has no dispersion, so it binds large fragments too weakly. A star marks what is adsorbed. Each fragment is alone in its cell on a clean face, where a film that grows is crowded and rough. Energies are electronic, with no zero-point energy unless they say so. The slab is Co30Si60, with its lowest 54 atoms held, in a cell of 1.21 nm² by 25 Å, with a dipole correction. Its k-mesh is 2×2 shifted for structures and 3×3 shifted for energies, which are extrapolated from a Gaussian smearing of 0.2 eV. Each energy had a search for lower electronic states. rev-vdW-DF2's also tested for a magnet, and the other methods have spin only where it found one. Wavenumbers are with the slab held still, so by the reduced mass the stretch of a bond to one of its atoms is too low, by up to about half where that atom is much the lighter. Reactants and products are each at their lowest found, and apart, from runs that aren't among those timed here. Free molecules and solids were relaxed in rev-vdW-DF2 too, in cells and meshes of their own, and each method has one cutoff for them and the slab. Atoms count as bonded within 1.22 times the sum of their covalent radii plus 0.1 Å, and hollows of different stacking aren't told apart.", "search": "The learned potential PET-MAD began 18 scans and 40 guesses with the bonds half made, and refined the lowest, which it also tried at 24 other places. Another learned potential climbed from 32 copies of the lowest tops. DFT tried 2 of the lowest paths, and a lower one may exist. Moves between sites and conformers are taken to be faster than the step. One calculator jumped between all these structures, which is the likely cause of any warning on its trajectory's energy.", "known_errors": ["Against 15 barriers of small molecules on Ru, Rh, Ir and NiAl, derived from measurements (three are those of functionals that match molecular beams, one of them RPBE), the mean absolute error was 0.41 eV (46% of the mean size) in rev-vdW-DF2, 0.50 (55%) in r²SCAN+rVV10, 0.35 (39%) in optB88-vdW and 0.16 (18%) in RPBE. On average rev-vdW-DF2 put the 7 from the gas 0.56 eV (77%) too low, the 5 splittings on the surface 0.29 eV (31%) too low and the 3 recombinations 0.28 eV (22%) too high. In rev-vdW-DF2, 29 differences between them of over 0.2 eV (0.87 on average) were 58% off, and 86% had the right sign. So rev-vdW-DF2 missed our pass mark (0.2 eV and 25%, with differences under 50% off and 85% right in sign). RPBE met it. Trends between faces are barely tested. No measured case had a halogen, a precursor or a large ligand, or was on Mo or a silicide.", "A random 162 steps were searched again on PET-MAD alone, about three times as hard and from another seed. In rev-vdW-DF2 its top was over 0.1 eV lower (about 14% of a typical barrier) in 24, and that much higher in 11. Only 10 of the lower ones were converged saddles that lead to the products, and those were at most 0.5 eV lower.", "As a test of the program alone, VASP made r²SCAN+rVV10 single points on the same structures for 1099 steps of smaller fragments without spin. Its barriers differed from our DFT code's by a mean 0.004 eV (0.6% of their mean size), and by at most 0.03."], "outcome": "The top is a saddle that was converged on DFT's forces, with a negative curvature along its mode. DFT relaxations from its two sides gave the structures before and after it. Those could stop at 0.05 eV/Å, so either may be a shelf and no true minimum.", "top_above_the_reactants_eV": {"rev-vdW-DF2": 0.85, "r²SCAN+rVV10": 0.9, "optB88-vdW": 0.83, "RPBE": 1.0, "range": "0.17 eV, 19% of their mean size (0.07 eV without RPBE)"}, "top_above_the_free_molecule_eV": {"rev-vdW-DF2": 0.58, "r²SCAN+rVV10": 0.53, "optB88-vdW": 0.5, "RPBE": 1.07, "range": "0.57 eV, 85% of their mean size (0.08 eV without RPBE)", "signs": "agree"}, "reaction_energy_eV": {"rev-vdW-DF2": -1.86, "r²SCAN+rVV10": -2.01, "optB88-vdW": -1.89, "RPBE": -1.64, "range": "0.37 eV, 20% of their mean size (0.15 eV without RPBE)", "signs": "agree"}, "rates": {"about": "By transition-state theory, at kT/h over the highest in free energy of the top and the two sides, with no tunnelling, diffusion or count of equivalent paths. Where two fragments meet, a constant is per site, and is to be multiplied by both coverages. The adsorbate's atoms vibrate harmonically on a rigid slab, with imaginary modes and those under 50 cm⁻¹ raised to that, which understates the entropy of what is loosely bound.", "°C": [200, 300, 400], "forward": {"rev-vdW-DF2_zero_point_change_to_the_top_eV": -0.1, "rev-vdW-DF2_prefactor_over_the_top_at_300_°C_per_s": "2.1e+12", "log10_rate_constant_per_s": {"rev-vdW-DF2": [4.3, 5.8, 6.8], "r²SCAN+rVV10": [3.8, 5.3, 6.4], "optB88-vdW": [4.5, 6.0, 7.0], "RPBE": [2.7, 4.4, 5.7], "range": [1.8, 1.6, 1.3], "range_without_RPBE": [0.7, 0.7, 0.6]}}, "backward": {"rev-vdW-DF2_zero_point_change_to_the_top_eV": -0.04, "rev-vdW-DF2_prefactor_over_the_top_at_300_°C_per_s": "7.1e+13", "log10_rate_constant_per_s": {"rev-vdW-DF2": [-14.5, -9.5, -6.0], "r²SCAN+rVV10": [-16.7, -11.3, -7.5], "optB88-vdW": [-14.7, -9.6, -6.1], "RPBE": [-13.9, -9.0, -5.5], "range": [2.8, 2.3, 2.0], "range_without_RPBE": [2.2, 1.8, 1.5]}}, "from_the_gas": {"about": "Of an ideal gas that is trapped at every collision, and then either leaves or takes this step, on 15 sites a nm².", "collisions_per_site_and_s_at_10_Pa": [14000.0, 13000.0, 12000.0], "log10_chance_per_collision": {"rev-vdW-DF2": [-7.8, -6.6, -5.8], "r²SCAN+rVV10": [-7.2, -6.2, -5.4], "optB88-vdW": [-7.0, -6.0, -5.2], "RPBE": [-13.0, -10.9, -9.4], "range": [6.0, 4.9, 4.2], "range_without_RPBE": [0.8, 0.6, 0.6]}}}, "in_rev-vdW-DF2": {"apart": {"CH3F*": "no bond to the slab", "CH3*": "C to 1 Si", "F*": "F to 1 Si"}, "along_the_path": {"before": {"eV_against_the_top_on_the_structures_mesh": -0.77, "parting_C1–F5_Å": 1.41, "bonded": "no bond to the slab"}, "top": {"eV_against_the_top_on_the_structures_mesh": 0.0, "parting_C1–F5_Å": 1.88, "bonded": "F to 1 Si"}, "after": {"eV_against_the_top_on_the_structures_mesh": -2.88, "parting_C1–F5_Å": 3.68, "bonded": "C to 1 Si; F to 1 Si"}}, "at_the_top": {"bonds_to_the_slab_Å": {"F5–Si(s)": [1.79]}, "own_bonds_Å": {"C1–H2": 1.09, "C1–H3": 1.09, "C1–H4": 1.09}, "bader_charge_e": -0.4, "bader_charges_e": {"C1": 0.1, "H2": 0.09, "H3": 0.09, "H4": 0.09, "F5": -0.76}, "work_function_eV": {"clean": 5.09, "with_it": 4.5}, "moment_of_the_cell_μB": 0.27, "largest_move_of_a_slab_atom_Å": 0.21, "wavenumbers_cm-1": "553i 62 73 77 131 135 329 714 716 1054 1366 1372 3004 3178 3200", "structure_Å": "C1 0.00 0.00 2.91; H2 -0.70 -0.83 2.99; H3 -0.01 0.76 3.69; H4 0.92 -0.16 2.35; F5 -0.95 1.04 1.67; Si(s) -1.43 0.70 -0.02"}}, "notes": ["No barrier was sought between the gas and its adsorbed state."], "run_times": ["a search for a fragment's poses with the learned potential PET-MAD (95 atoms): 215 s on 16 vCPUs (Intel Xeon).", "a search for a step's saddles with the learned potential PET-MAD (95 atoms): 2,679 s on 16 vCPUs (AMD EPYC).", "rev-vdW-DF2 search for a saddle and its ends in our DFT code, with the learned potential PET-MAD choosing the steps, 2 runs (95 atoms): 795 to 10,587 s each on 16 vCPUs (AMD EPYC, Intel Xeon).", "rev-vdW-DF2 relaxation of a slab in our DFT code (90 atoms): 25 s on 16 vCPUs (AMD EPYC).", "rev-vdW-DF2 single point on a slab in our DFT code, with a search for lower electronic states, 4 runs (90 to 95 atoms): 59 to 470 s each on 16 vCPUs (AMD EPYC, Intel Xeon).", "r²SCAN+rVV10 single point on a slab in our DFT code, with a search for lower electronic states, 3 runs (90 to 95 atoms): 132 to 423 s each on 16 vCPUs (AMD EPYC, Intel Xeon).", "optB88-vdW single point on a slab in our DFT code, with a search for lower electronic states, 3 runs (90 to 95 atoms): 154 to 497 s each on 16 vCPUs (Intel Xeon).", "RPBE single point on a slab in our DFT code, with a search for lower electronic states, 3 runs (90 to 95 atoms): 38 to 280 s each on 16 vCPUs (AMD EPYC, Intel Xeon).", "searches for saddles and their ends with a learned potential, and not DFT (95 atoms): 37 s on one shared H100.", "rev-vdW-DF2 force constants of an adsorbate by finite differences in our DFT code, 2 runs (95 atoms): 792 to 926 s each on 16 vCPUs (AMD EPYC, Intel Xeon)."]}